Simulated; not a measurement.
{"formula": "Mg3Al2Si3O12", "space_group": "Ia-3d", "property": "doping limits", "method": {"name": "r²SCAN supercells of the charged native defects, at one k-point, corrected for their size, and set against HSE06's band edges", "program": "VASP 6.6.1, with our DFT code for the band edges and the permittivity, and pydefect 0.10.1 for the correction", "known_error": "Where two crystals' limits differed by 0.75 eV or more, the one with the lower value had reached the higher measured carrier density in 26 of 26 p-type pairs, mostly against three oxides, and 36 of 47 n-type ones, and in wide gaps the limits can be too hopeful by 0.7 eV or more."}, "notes": ["A limit is the Fermi level at which the first of these native defects costs nothing, and says nothing of whether a dopant dissolves or is shallow.", "The remaining notes are on the crystal's structure and ground state.", "The gap in r²SCAN is typically 20 to 30% too narrow, by our tests."], "caution": "Some of these results are doubtful; see the notes after them.", "values": {"host_band_gap_eV": 7.05, "p_type_limit_above_valence_band_eV": 1.76, "n_type_limit_below_conduction_band_eV": 1.76, "growth_for_these_limits": "the best for each doping", "are_only_lower_bounds": true}, "structure": {"cell": {"a": 11.449}, "sites": [["Mg", "24c", 0.125, 0, 0.25], ["Al", "16a", 0, 0, 0], ["Si", "24d", 0.375, 0, 0.25], ["O", "96h", 0.033, 0.5506, 0.3467]], "relaxed_in": "r²SCAN", "starting_structure": "a measured one from the Crystallography Open Database"}, "ground_state": {"method": "r²SCAN", "program": "our DFT code", "energy_above_hull_meV_per_atom": 17, "magnetic_order": "none"}, "notes_on_the_results": {"notes": ["The limits are from vacancies of Mg, Al, Si and O; the vacancy of a whole SiO₄ ion; interstitial Mg, Al, Si and O; the antisites O on Mg, O on Al, O on Si, Mg on O, Al on O, Al on Mg, Si on O, Si on Mg, Si on Al, Mg on Al, Mg on Si and Al on Si. Net charges are in brackets, with any spin. With its electrons paired, each is taken at its usual charges, or, if it has none, at growing charges of both signs, up to one that is too great for it, and beyond 4 only as far as its ions' full charges lead. Unpaired electrons are tried where one of those states has a level for them. A listed state needn't be the defect's stable one anywhere in the gap, and at a high charge may include carriers that the host traps beside it. No molecular ion was calculated as an interstitial. The supercell has 80 atoms, and its images lie 9.9 Å apart. There, at one mean-value k-point, away from Γ, VASP relaxed 123 defect structures with PBEsol, and then, with r²SCAN, each defect's best at each charge that it held. A relaxation stops, often at its first step in the second functional, once it is predicted to gain under 4 meV more in the first or 8 meV in the second, and that gain is counted. One that runs out of steps may have up to 50 meV left. The size correction (after Kumagai and Oba) uses a static permittivity of 13.1.", "Aligned by the mean electrostatic potential, HSE06's valence-band top lies 0.89 eV below r²SCAN's, and its conduction-band bottom 0.14 eV above r²SCAN's, whose gap is 6.03 eV with the supercell's settings. The chemical potentials are bounded by the crystal's competing phases, calculated in our DFT code with r²SCAN at 0 K, and by O₂ at 1000 K and 1 bar, with free energies from CODATA and the NIST-JANAF tables. Any lower form of its own formula is ignored. These energies put the crystal 17 meV per atom above its competing phases of other formulas, which is within the functional's error, so it is taken as level with them, which narrows the chemical potentials' range or fixes them.", "p-type limit: 1.76 eV, counted from the valence-band top into the gap. With the Fermi level there, Si on Al (+) costs nothing. This is with chemical potentials, counted from the elements at 0 K, of −5.14 eV for Mg, −6.62 eV for Al, −6.91 eV for Si and −1.10 eV for O, in equilibrium with O₂ gas at 1000 K and 1 bar, solid MgAl₂O₄ from the Materials Project, solid Al₂SiO₅ from the Materials Project and solid MgSiO₃ from the Materials Project.", "In that growth, with the Fermi level at the valence-band top, the formation energies, in the order in which the donors would pin it, are −1.76 eV for Si on Al (+), −6.14 eV for the SiO₄ vacancy (4+), −2.53 eV for the O vacancy (2+), −3.23 eV for Mg on O (4+), −0.74 eV for Al on Mg (+), −3.31 eV for Al on O (5+), −1.93 eV for interstitial Al (3+), −1.17 eV for interstitial Mg (2+), −1.32 eV for the SiO₄ vacancy (3+, spin 1/2), −0.50 eV for Si on Mg (2+), −0.79 eV for interstitial Si (4+), 0.45 eV for Al on O (4+, spin 1/2), 1.65 eV for Si on O (5+, spin 1/2), 1.90 eV for Si on O (4+), 1.47 eV for Mg on O (3+, spin 1/2), 3.49 eV for Al on O (3+), 3.55 eV for interstitial Si (3+, spin 1/2), 1.58 eV for the O vacancy (+, spin 1/2), 5.45 eV for Si on O (3+, spin 1/2), 5.95 eV for O on Si (3+, spin 1/2), 4.34 eV for interstitial Al (2+, spin 1/2), 4.93 eV for Mg on O (2+), 5.51 eV for O on Si (2+), 3.39 eV for Si on Mg (+, spin 1/2), 7.71 eV for O on Mg (2+), 7.75 eV for Al on O (2+, spin 1/2), 8.24 eV for Si on O (2+), 5.74 eV for O on Mg (+, spin 3/2), 7.16 eV for O on Si (+, spin 1/2), 8.33 eV for O on Al (+), 12.35 eV for Al on O (+) and 12.83 eV for Si on O (+, spin 1/2). Where a defect costs more at a greater charge, by these energies it never takes that charge with the Fermi level in the gap. For a lower form of Al on O (5+) there is only a rough estimate from PBEsol, by which it would pin the Fermi level later. Si on Al (+) has 6 O at 1.79 Å, where Al had 6 O at 1.89 Å.", "n-type limit: 1.76 eV, counted from the conduction-band bottom into the gap. With the Fermi level there, Al on Si (−) costs nothing. This is with chemical potentials, counted from the elements at 0 K, of −1.68 eV for Mg, −1.44 eV for Al, 0.00 eV for Si and −4.55 eV for O, in equilibrium with elemental Si, solid MgAl₂O₄ from the Materials Project, solid Al₂SiO₅ from the Materials Project and solid MgSiO₃ from the Materials Project.", "In that growth, with the Fermi level at the conduction-band bottom, the formation energies, in the order in which the acceptors would pin it, are −1.76 eV for Al on Si (−), −1.68 eV for Mg on Al (−), −3.23 eV for the Mg vacancy (2−), −2.03 eV for Mg on Si (2−), −2.91 eV for the Al vacancy (3−), −1.20 eV for O on Mg (4−), −1.19 eV for the Si vacancy (4−), −1.27 eV for O on Al (5−), 0.29 eV for O on Si (6−), 0.88 eV for interstitial O (2−), 1.64 eV for O on Mg (3−, spin 1/2), 2.27 eV for O on Al (4−, spin 1/2), 3.06 eV for O on Si (5−, spin 1/2), 2.31 eV for the Si vacancy (3−, spin 1/2), 2.16 eV for the Al vacancy (2−, spin 1/2), 4.99 eV for Si on O (4−), 4.03 eV for O on Al (3−), 5.50 eV for O on Si (4−), 5.01 eV for Si on O (3−, spin 1/2), 4.21 eV for O on Mg (2−), 2.12 eV for the Mg vacancy (−, spin 1/2), 4.32 eV for Si on O (2−), 9.51 eV for Mg on O (4−), 7.52 eV for O on Si (3−, spin 1/2), 8.57 eV for Al on O (3−), 9.44 eV for Mg on O (3−, spin 1/2), 3.23 eV for Mg on Si (−, spin 1/2), 8.47 eV for O on Al (2−, spin 1/2), 8.63 eV for Al on O (2−, spin 1/2), 4.40 eV for interstitial O (−, spin 1/2), 10.05 eV for Mg on O (2−), 10.05 eV for O on Si (2−), 5.91 eV for Si on O (−, spin 1/2), 8.51 eV for O on Mg (−, spin 1/2), 9.03 eV for Al on O (−), 10.51 eV for Mg on O (−, spin 1/2), 12.94 eV for O on Al (−) and 13.62 eV for O on Si (−, spin 1/2). Where a defect costs more at a greater charge, by these energies it never takes that charge with the Fermi level in the gap. For a lower form of O on Si (6−) and a lower form of Mg on O (4−) there is only a rough estimate from PBEsol, by which each would pin the Fermi level later. Al on Si (−) has 4 O at 1.75 Å, where Si had 4 O at 1.63 Å.", "HSE06 often falls short in a gap this wide. DD-RSH-CAM, a hybrid whose exact exchange follows the crystal's screening in r²SCAN, puts the band edges 9.2 eV apart, by our DFT code and without spin–orbit coupling. In oxides that is often 0.5 eV or more too wide. With its edges in place of HSE06's, the same defects would give a p-type limit of 3.36 eV and an n-type limit of 2.34 eV. That can't be trusted across so large a difference, but the limits from HSE06 are probably too hopeful.", "O on Mg (4+), O on Mg (3+), O on Al (3+), O on Al (2+), O on Si (4+) and Si on O (6+) are left out, since each doesn't hold that charge here, and takes electrons from the valence band or from distant atoms. Whether a defect holds a charge was tested only in PBEsol or r²SCAN, so a state that is left out might be held with the Fermi level between r²SCAN's band edge and HSE06's. One of the runs for O on Si (2+) gave no usable energy, so a cheaper form may have been missed. A hole or an electron in a wide orbital that is made of a band's own states is taken to move with that band's edge from r²SCAN to HSE06. The formation energies above include that change, which is 1.78 eV for O on Mg (2+) and 0.89 eV for O on Si (3+, spin 1/2)."]}, "run_times": {"this_property": ["Our DFT code, r²SCAN single point (80 atoms, 3×3×3 k-mesh): 8 s on 16 vCPUs (AMD EPYC).", "Our DFT code, HSE06 single point (80 atoms, 2×2×2 k-mesh): 2.9 min on 16 vCPUs (AMD EPYC).", "Our DFT code, r²SCAN single point with band energies (80 atoms, 3×3×3 k-mesh, bands at 4 k-points): 12 s on 16 vCPUs (AMD EPYC).", "Our DFT code, r²SCAN DFPT Γ-point phonons, permittivity and Born charges with their ground state (80 atoms, 3×3×3 k-mesh, further k-points of its own for the field's response): 2.5 min on 16 vCPUs (AMD EPYC).", "pydefect, finite-size charge corrections, 194 runs: 1 to 3 s each on 4 vCPUs, summing to 7.0 min.", "Our DFT code, r²SCAN DFPT permittivity and Born charges with their ground state (80 atoms, 3×3×3 k-mesh, further k-points of its own for the field's response): 39 s on 16 vCPUs (AMD EPYC).", "Our DFT code, RPA@r²SCAN dielectric matrix at one q-point with its ground state (80 atoms, 1 k-point, 3,130 empty bands, 100 eV screening cutoff): 2.0 min on 16 vCPUs (AMD EPYC).", "Our DFT code, DD-RSH-CAM single point (80 atoms, 2×2×2 k-mesh): 1.8 min on 16 vCPUs (AMD EPYC).", "Its runs, timed or not, include those on the perfect crystal, and any on an element, but not those behind its hull of competing phases."]}}